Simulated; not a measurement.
{"material": "amorphous SiO₂/largely crystalline HfO₂ with an oxide layer of 50% Ce and 50% In", "family": "dipole layers between amorphous silica and largely crystalline hafnia", "design": {"dopant": "Ce", "codopant": "In", "share": 50}, "added_cations_1e14_per_cm2": {"Ce": 3.63, "In": 3.63}, "method": "Learned potentials made this structure. NEP89 quenched the two films, and PET-MAD relaxed them, and then, with every mass set to 25 u, melted the middle of the stack at 5000 K, held it at 3200 K for 4.5 ps, cooled it to 1400 K in 9 ps and then to 100 K, and relaxed it. r²SCAN at 500 eV (PAW, Γ point, dipole correction) then relaxed it for up to 12 steps, towards 0.12 eV/Å. Atoms tagged 0 stayed where the potentials put them, and those tagged 2 moved as one body. The undoped stacks' and crystalline oxides' values were calculated beforehand in the DFT code, with the same PAW files. A threshold shift is the vacuum step of a blank, which is the same stack with a layer of HfO₂, less this stack's.", "check_against_measurements": "This method missed its check: for six elements, differences between mean shifts were 0.32 V off, where 0.25 was allowed and predicting no change gives 0.44. That supports a large change's direction, and not its size. The other quantities are unchecked. No measured shift was compared for Ce. No measured shift was compared for In.", "limits": "There is no silicon channel, gate metal or fixed charge, and the layer was put at the interface by hand. The potentials have no explicit long-range electrostatics. PET-MAD's energies favour large dipoles more than r²SCAN's do, so it probably exaggerates differences between layers. The slab's free faces can set its gap. The melt's height is fixed by an assumed volume for each oxide, which the added thickness mostly repeats.", "note": "This is one small glass. Its step scatters from glass to glass by 0.6 to 1.2 V, depending on the layer, so only the mean of many is a prediction. A state's shares are as the DFT code divides it among the atoms, and another division would give other shares.", "zero_of_the_shifts": "The blank only adds HfO₂ to HfO₂, which should shift nothing, yet its vacuum step lies 0.26 ± 0.05 V from that of the stack with no layer, for an unknown cause. So the zero of these shifts is unsure by about that much, and those from the blank were mostly more negative than the measured ones.", "threshold_shift_of_all_cells_V": {"mean": -0.339, "standard_error": 0.061, "cells": 121, "mean_from_the_stack_with_no_layer": -0.083}, "r2SCAN": {"vacuum_step_hafnia_less_silica_eV": 0.08, "slab_gap_eV": 1.251, "highest_filled_state_shares": {"O": 0.94, "Si": 0.0, "Hf": 0.02, "In": 0.02, "Ce": 0.01}, "lowest_empty_state_shares": {"O": 0.03, "Si": 0.0, "Hf": 0.0, "In": 0.0, "Ce": 0.97}, "threshold_shift_V": -1.599, "largest_force_left_eV_per_angstrom": 0.081, "dopants": {"Ce": {"effective_coordination_number": 4.23, "oxygen_bond_angstrom": 2.185, "share_of_its_oxygens_on_Si": 0.53, "share_of_its_oxygens_on_Hf": 0.42}, "In": {"effective_coordination_number": 5.23, "oxygen_bond_angstrom": 2.166, "share_of_its_oxygens_on_Si": 0.21, "share_of_its_oxygens_on_Hf": 0.74}}, "Si_O_Si_bridges": 41, "oxygens_on_one_Si": 13, "O_O_bonds": 0}, "structure_from_the_learned_potentials": {"cell_angstrom": [10.5, 10.5, 30.0], "elements": "O Si O Si O O O Si O O Si Si O O Si Si O Si O Si O O O O O O Si O O Si Si O Si O O O O O O O O O Si O Si Si Si Si O O O O O O O O Si Si O O O O Si Si O O Si O O O O Si O O Hf O Hf O O O O O O O Hf Hf O Hf O O O O O O O O O O O Hf O Hf O O O Hf Hf O Hf O Hf O O O O Hf O O O O O Hf Hf Hf O Hf O Hf O O O O O Hf Hf O Hf Hf Hf O Hf O Hf O In Ce O Ce O O O O O O In O Ce Ce In O O In O O O O", "tags": "1001101011100111000101100011100111001000000110010111100010001011001111101211211111111112221221112222222121112221222121212221111122212112222111221111111111111111111111", "positions_angstrom": [[1.616, 9.684, 15.995], [8.084, 5.656, 6.927], [2.458, 1.23, 8.123], [1.236, 0.477, 12.626], [4.086, 6.3, 10.265], [4.621, 7.228, 5.832], [2.524, 2.933, 10.217], [8.967, 0.831, 7.511], [5.206, 9.004, 13.851], [5.961, 7.837, 10.67], [3.053, 2.837, 11.805], [7.81, 8.662, 7.128], [7.625, 8.585, 8.761], [8.578, 6.75, 11.049], [1.11, 6.934, 12.655], [6.15, 8.747, 9.414], [8.011, 5.58, 8.555], [2.859, 3.557, 6.094], [8.404, 7.239, 6.6], [8.924, 8.136, 11.85], [5.014, 1.647, 7.57], [7.683, 8.596, 12.741], [0.109, 3.851, 18.206], [6.356, 9.006, 6.496], [0.539, 3.223, 8.291], [4.599, 8.04, 8.295], [5.416, 6.303, 11.208], [6.932, 3.011, 12.183], [10.276, 7.959, 12.786], [5.016, 5.669, 6.246], [3.93, 6.607, 8.721], [6.529, 0.489, 12.772], [1.234, 7.383, 9.601], [2.428, 9.974, 12.927], [9.648, 1.973, 6.562], [4.716, 5.544, 7.824], [1.843, 2.04, 12.643], [10.43, 6.488, 9.279], [6.643, 5.344, 6.162], [5.637, 10.237, 9.085], [2.336, 6.854, 8.479], [2.965, 3.714, 7.705], [6.07, 1.26, 8.716], [6.246, 5.052, 10.627], [6.667, 9.588, 13.649], [10.417, 3.417, 6.773], [4.815, 8.59, 6.766], [5.845, 1.956, 12.818], [9.85, 0.458, 8.806], [0.746, 0.445, 11.058], [5.523, 2.41, 14.334], [4.46, 2.025, 11.902], [1.666, 7.185, 11.134], [3.967, 4.629, 5.499], [7.546, 1.38, 8.069], [0.984, 8.976, 9.371], [10.12, 6.052, 16.657], [3.644, 0.997, 6.981], [3.87, 9.921, 6.551], [9.304, 4.615, 6.542], [5.217, 6.274, 12.763], [1.226, 3.705, 5.79], [9.008, 5.729, 9.859], [7.077, 3.653, 10.718], [8.76, 9.914, 6.723], [3.258, 1.998, 5.734], [10.45, 10.056, 10.004], [0.065, 9.143, 19.046], [6.283, 2.491, 9.787], [8.642, 4.188, 10.433], [1.915, 0.178, 19.991], [2.073, 2.758, 8.658], [6.692, 1.657, 19.481], [3.195, 9.197, 22.679], [6.581, 6.869, 20.191], [8.462, 3.24, 20.854], [1.443, 8.083, 22.965], [0.882, 5.119, 16.158], [4.816, 2.837, 20.904], [1.453, 2.695, 20.9], [9.854, 3.277, 14.482], [10.223, 6.571, 18.177], [1.469, 8.176, 20.956], [9.734, 0.023, 16.932], [1.218, 0.205, 17.656], [5.113, 8.911, 17.31], [5.195, 8.344, 20.826], [10.194, 0.17, 24.068], [8.442, 4.267, 24.494], [4.941, 4.267, 24.501], [8.374, 10.371, 20.655], [8.445, 1.462, 24.443], [1.445, 9.521, 24.491], [5.246, 5.382, 20.547], [6.595, 9.66, 18.66], [2.271, 7.148, 13.776], [10.192, 9.197, 22.678], [8.442, 9.519, 24.494], [4.942, 6.71, 24.444], [3.194, 5.417, 24.07], [10.19, 1.42, 22.483], [3.195, 0.166, 24.07], [1.44, 6.711, 24.436], [0.949, 2.042, 16.516], [1.439, 1.463, 24.44], [3.21, 8.991, 20.129], [10.362, 7.316, 19.962], [2.993, 3.973, 19.137], [6.693, 0.168, 24.07], [3.196, 3.947, 22.679], [8.441, 2.832, 22.968], [8.452, 7.607, 20.747], [6.689, 3.948, 22.68], [3.195, 1.42, 22.488], [4.944, 9.518, 24.497], [3.181, 1.859, 20.079], [6.688, 6.671, 22.488], [7.614, 5.288, 19.376], [6.69, 9.199, 22.678], [0.921, 5.409, 20.421], [10.193, 6.67, 22.483], [8.442, 8.083, 22.967], [6.692, 5.416, 24.072], [2.037, 3.557, 17.37], [3.24, 7.034, 19.461], [6.904, 5.401, 17.371], [5.12, 0.19, 16.402], [3.086, 5.469, 20.468], [1.446, 4.269, 24.493], [3.194, 6.67, 22.486], [4.946, 1.461, 24.446], [4.396, 0.231, 20.41], [8.444, 6.708, 24.438], [10.336, 3.593, 20.104], [6.524, 3.603, 20.066], [10.194, 3.945, 22.678], [4.943, 8.08, 22.969], [1.445, 2.832, 22.966], [10.194, 5.417, 24.067], [3.43, 9.339, 18.188], [6.412, 10.446, 20.54], [9.866, 7.328, 15.695], [4.942, 2.83, 22.97], [6.692, 1.422, 22.486], [8.298, 0.596, 18.384], [4.228, 5.749, 14.623], [5.867, 5.098, 15.691], [1.147, 3.912, 14.088], [10.487, 0.321, 13.63], [3.094, 4.19, 12.683], [6.165, 7.124, 18.12], [10.101, 1.558, 19.173], [8.748, 5.081, 16.6], [5.917, 3.826, 18.1], [3.198, 9.01, 14.551], [7.597, 9.747, 14.985], [9.793, 9.387, 15.099], [5.494, 2.218, 16.427], [10.412, 0.08, 20.663], [2.864, 1.69, 18.056], [7.693, 2.041, 16.857], [9.498, 2.927, 16.494], [9.238, 9.284, 10.749], [0.492, 5.456, 12.776], [4.23, 7.654, 15.923], [3.227, 3.929, 15.787]]}, "structure_after_r2SCAN": {"cell_angstrom": [10.5, 10.5, 30.0], "elements": "O Si O Si O O O Si O O Si Si O O Si Si O Si O Si O O O O O O Si O O Si Si O Si O O O O O O O O O Si O Si Si Si Si O O O O O O O O Si Si O O O O Si Si O O Si O O O O Si O O Hf O Hf O O O O O O O Hf Hf O Hf O O O O O O O O O O O Hf O Hf O O O Hf Hf O Hf O Hf O O O O Hf O O O O O Hf Hf Hf O Hf O Hf O O O O O Hf Hf O Hf Hf Hf O Hf O Hf O In Ce O Ce O O O O O O In O Ce Ce In O O In O O O O", "tags": "1001101011100111000101100011100111001000000110010111100010001011001111101211211111111112221221112222222121112221222121212221111122212112222111221111111111111111111111", "positions_angstrom": [[1.401, 9.731, 15.801], [8.084, 5.656, 6.927], [2.458, 1.23, 8.123], [1.214, 0.507, 12.529], [4.093, 6.288, 10.255], [4.621, 7.228, 5.832], [2.495, 2.974, 10.202], [8.967, 0.831, 7.511], [5.122, 8.994, 13.693], [5.97, 7.829, 10.657], [3.028, 2.892, 11.779], [7.81, 8.662, 7.128], [7.625, 8.585, 8.761], [8.549, 6.772, 11.017], [1.048, 6.926, 12.584], [6.152, 8.752, 9.418], [8.011, 5.58, 8.555], [2.859, 3.557, 6.094], [8.404, 7.239, 6.6], [8.899, 8.158, 11.808], [5.014, 1.647, 7.57], [7.678, 8.636, 12.712], [-0.117, 3.923, 17.945], [6.356, 9.006, 6.496], [0.539, 3.223, 8.291], [4.599, 8.04, 8.295], [5.431, 6.292, 11.182], [6.934, 3.013, 12.156], [10.262, 7.991, 12.707], [5.016, 5.669, 6.246], [3.93, 6.607, 8.721], [6.456, 0.486, 12.627], [1.234, 7.386, 9.587], [2.374, 9.971, 12.813], [9.648, 1.973, 6.562], [4.716, 5.544, 7.824], [1.858, 2.047, 12.608], [10.43, 6.488, 9.279], [6.643, 5.344, 6.162], [5.637, 10.237, 9.085], [2.336, 6.854, 8.479], [2.965, 3.714, 7.705], [6.07, 1.26, 8.716], [6.26, 5.051, 10.58], [6.573, 9.609, 13.552], [10.417, 3.417, 6.773], [4.815, 8.59, 6.766], [5.811, 1.966, 12.735], [9.85, 0.458, 8.806], [0.776, 0.518, 10.953], [5.424, 2.381, 14.236], [4.444, 2.103, 11.809], [1.691, 7.185, 11.103], [3.967, 4.629, 5.499], [7.546, 1.38, 8.069], [0.984, 8.976, 9.371], [9.877, 6.072, 16.408], [3.644, 0.997, 6.981], [3.87, 9.921, 6.551], [9.304, 4.615, 6.542], [5.234, 6.24, 12.726], [1.226, 3.705, 5.79], [9.011, 5.734, 9.858], [7.091, 3.659, 10.697], [8.76, 9.914, 6.723], [3.258, 1.998, 5.734], [10.456, 10.064, 9.987], [-0.232, 9.256, 18.763], [6.293, 2.506, 9.762], [8.66, 4.19, 10.425], [1.634, 0.287, 19.728], [2.073, 2.758, 8.658], [6.377, 1.724, 19.208], [2.91, 9.307, 22.414], [6.313, 6.942, 19.941], [8.183, 3.313, 20.596], [1.158, 8.193, 22.7], [0.681, 5.182, 15.909], [4.538, 2.935, 20.654], [1.183, 2.823, 20.638], [9.564, 3.258, 14.295], [9.926, 6.637, 17.919], [1.165, 8.3, 20.688], [9.56, 0.242, 16.685], [1.046, 0.289, 17.448], [4.831, 8.936, 17.157], [4.925, 8.444, 20.558], [9.909, 0.28, 23.802], [8.158, 4.377, 24.228], [4.656, 4.377, 24.236], [8.098, 10.471, 20.389], [8.16, 1.572, 24.177], [1.161, 9.631, 24.226], [4.973, 5.464, 20.296], [6.331, 9.721, 18.432], [2.181, 7.155, 13.711], [9.908, 9.307, 22.413], [8.157, 9.629, 24.228], [4.658, 6.82, 24.179], [2.91, 5.527, 23.804], [9.906, 1.53, 22.218], [2.91, 0.276, 23.805], [1.155, 6.821, 24.171], [0.804, 2.14, 16.233], [1.154, 1.573, 24.175], [2.923, 9.084, 19.906], [10.077, 7.412, 19.692], [2.759, 4.077, 18.897], [6.409, 0.278, 23.805], [2.911, 4.057, 22.414], [8.157, 2.942, 22.702], [8.178, 7.71, 20.48], [6.404, 4.058, 22.415], [2.91, 1.53, 22.222], [4.659, 9.628, 24.232], [2.913, 1.965, 19.856], [6.403, 6.781, 22.223], [7.365, 5.361, 19.152], [6.406, 9.309, 22.412], [0.641, 5.525, 20.146], [9.908, 6.78, 22.218], [8.157, 8.193, 22.702], [6.407, 5.526, 23.806], [1.817, 3.661, 17.149], [2.979, 7.133, 19.219], [6.704, 5.466, 17.14], [4.784, 0.154, 16.138], [2.813, 5.569, 20.229], [1.161, 4.379, 24.228], [2.91, 6.78, 22.221], [4.662, 1.571, 24.181], [4.114, 0.325, 20.179], [8.16, 6.818, 24.172], [10.055, 3.681, 19.84], [6.254, 3.672, 19.819], [9.91, 4.055, 22.413], [4.658, 8.19, 22.704], [1.16, 2.942, 22.701], [9.909, 5.527, 23.802], [3.123, 9.449, 17.974], [6.121, 10.539, 20.313], [9.631, 7.339, 15.436], [4.658, 2.94, 22.705], [6.407, 1.532, 22.221], [8.06, 0.59, 18.17], [4.014, 5.732, 14.459], [5.685, 5.133, 15.482], [0.873, 3.842, 13.934], [10.416, 0.384, 13.457], [3.004, 4.255, 12.628], [5.937, 7.18, 17.879], [9.833, 1.672, 18.936], [8.531, 5.078, 16.363], [5.677, 3.907, 17.86], [3.115, 9.066, 14.457], [7.455, 9.828, 14.901], [9.65, 9.448, 14.933], [5.259, 2.199, 16.329], [10.138, 0.177, 20.415], [2.669, 1.786, 17.826], [7.422, 2.063, 16.677], [9.281, 2.858, 16.316], [9.227, 9.317, 10.723], [0.392, 5.464, 12.628], [4.025, 7.678, 15.79], [3.051, 3.978, 15.602]]}, "run_times": ["melt and quench of 2 cells with the learned potential PET-MAD, 64 runs (166 atoms): 2,064 to 6,425 s each on 4 vCPUs (AMD EPYC, Intel Xeon).", "r²SCAN relaxation, 127 runs (166 atoms): 439 to 4,465 s each on 16 vCPUs (AMD EPYC, Intel Xeon).", "HSE06 single point, 4 runs (166 atoms): 802 to 1,595 s each on 16 vCPUs (AMD EPYC, Intel Xeon).", "r²SCAN relaxation, with no result as it passed its time limit: 21,604 s on 16 vCPUs (AMD EPYC)."]}